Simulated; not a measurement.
{"material": "amorphous Ti₆₀Ta₃₅Al₅ oxide", "family": "amorphous high-κ oxides", "design": {"base": "Ti", "second": "Ta", "second_percent": 35, "third": "Al", "third_percent": 5, "fourth": null, "fourth_percent": 0, "nitrogen": 0}, "nominal_atomic_percent": {"Al": 1.59, "O": 68.25, "Ta": 11.11, "Ti": 19.05}, "method": "One cell of this glass, which learned potentials quenched from the melt and DFT then relaxed. One cell's values scatter about the glass's. Springs kept the hot anions from pairing. So fast a quench leaves more disorder than a real glass has, and the composition may really crystallise or unmix. VASP then calculated the cells in r²SCAN+rVV10 at one k-point, without spin. A cell counts as relaxed if no force is over 0.15 eV/Å. A learned potential proposes how the ions follow a strain or a field, and directions in which it slides are pinned. That can leave one cell's modulus a fifth too high. The moduli are Voigt's averages, an upper bound. Neighbours are counted within 1.32 times the cation's usual distance to its three nearest anions, and their means are over the cations. The mean bond length averages each kind of bond's median. The formation energy is from the elements' crystals and molecules, whose runs had their own cutoff and k-meshes, with no correction. The electrons' responses are plain r²SCAN's. The spectrum is of independent electrons on a finer mesh, with the empty bands raised by HSE06's shift. Tauc's line is fitted where α is 30,000 to 200,000 per cm, and no gap is given where it ends well below the cells' lowest transitions. The index is at 633 nm, from ε∞ in a finite field, with that spectrum's dispersion.", "check_against_measurements": {"summary": "Against measurements on dense films and bulk glasses of oxides and oxynitrides, this method's mean error, and its root-mean-square error in a change, were: density 1% low and 5% (45 cases); Young's modulus 18% low and 21% (29 cases); index 1% high and 3% (34 cases); dielectric constant κ 3% low and 37% (76 cases); Tauc gap 13% low and 23% (31 cases, and 1 with no value). Over amorphous materials of all sorts, they were 1% high and 2% for 50 bond lengths, and 1% high and 13% for 53 coordination numbers. No formation energy or thermal conductivity was compared.", "properties": {"density": {"bar": "met", "least_change_taken_as_resolved": "12%"}, "Young's modulus": {"bar": "missed, with an error in a change of 21% (23% among films), against a bar of 11% and 64% for predicting no change", "least_change_taken_as_resolved": "26%"}, "refractive index": {"bar": "missed, with an error in a change of 4.1% among films, against a bar of 3.5% and 19% for predicting no change", "least_change_taken_as_resolved": "7%"}, "dielectric constant κ": {"bar": "missed, with an error in a change of 37% (45% among films), against a bar of 15% and 90% for predicting no change", "least_change_taken_as_resolved": "57%"}, "Tauc gap": {"bar": "missed, with an error in a change of 23%, against a bar of 9% and 39% for predicting no change", "least_change_taken_as_resolved": "26%"}, "mean bond length": {"bar": "missed, with an error in a change of 2.7% among films, against a bar of 2% and 22% for predicting no change", "least_change_taken_as_resolved": "4%"}, "mean coordination number": {"bar": "missed, with an error in a change of 13% (15% among films), against a bar of 10% and 69% for predicting no change", "least_change_taken_as_resolved": "17%"}}}, "atoms_in_the_cell": {"Al": 1, "O": 67, "Ta": 11, "Ti": 19}, "density_g_per_cm3": 5.75, "youngs_modulus_gpa": 110.389, "mean_coordination": 5.774, "mean_bond_length_angstrom": 1.959, "formation_energy_ev_per_atom": -3.185, "bulk_modulus_gpa": 86.341, "shear_modulus_gpa": 42.889, "failures": [], "structure_from_the_learned_potential": {"cubic_cell_side_angstrom": 10.481, "positions_angstrom": {"Al": [[1.9, 1.134, 6.152]], "O": [[1.491, 7.542, 1.523], [6.421, 8.627, 9.384], [4.242, 9.478, 9.733], [2.376, 9.953, 2.328], [8.879, 9.118, 5.205], [1.766, 7.738, 8.736], [8.965, 6.276, 5.732], [5.461, 4.958, 3.262], [0.467, 8.105, 6.48], [9.047, 1.899, 1.233], [1.912, 10.325, 7.419], [5.725, 5.86, 10.388], [8.217, 5.543, 0.058], [3.998, 8.509, 1.56], [10.285, 4.066, 1.149], [8.675, 9.263, 0.741], [8.804, 8.324, 8.55], [6.792, 1.559, 2.942], [7.359, 9.57, 3.298], [10.159, 9.988, 2.422], [9.696, 0.273, 9.076], [4.83, 1.09, 7.489], [5.549, 10.312, 4.672], [2.608, 3.745, 4.016], [0.468, 0.798, 5.145], [4.404, 8.119, 4.061], [6.912, 0.492, 0.7], [1.145, 1.866, 2.488], [5.29, 2.556, 5.061], [10.131, 5.592, 8.334], [6.467, 3.562, 7.219], [2.723, 6.941, 5.953], [2.913, 2.49, 6.591], [4.982, 6.337, 8.012], [1.723, 10.394, 10.289], [6.348, 6.236, 5.6], [10.436, 3.523, 4.412], [6.937, 3.262, 9.543], [1.726, 4.792, 9.452], [9.282, 3.057, 9.293], [1.511, 2.414, 9.323], [9.44, 7.421, 2.969], [6.277, 7.896, 1.629], [1.236, 4.453, 6.702], [4.16, 8.666, 7.058], [9.104, 1.485, 3.7], [6.639, 9.254, 6.734], [2.857, 0.694, 4.642], [10.216, 7.124, 0.005], [3.417, 6.791, 10.394], [8.321, 3.998, 2.567], [7.097, 0.623, 8.594], [3.976, 1.617, 0.194], [3.284, 4.212, 1.006], [0.738, 6.106, 4.441], [4.34, 3.784, 8.708], [7.716, 3.744, 4.928], [4.032, 4.912, 6.011], [3.02, 6.09, 3.258], [9.061, 3.559, 6.957], [0.397, 1.994, 7.167], [4.598, 2.624, 2.711], [1.276, 8.649, 4.1], [6.468, 3.377, 1.289], [7.488, 5.717, 8.07], [4.757, 0.208, 2.258], [7.992, 1.243, 6.19]], "Ta": [[2.661, 7.952, 3.032], [5.175, 7.69, 0.116], [9.591, 2.229, 5.473], [5.381, 9.923, 8.042], [8.325, 0.353, 2.129], [4.693, 6.79, 6.29], [2.088, 5.119, 5.213], [6.613, 3.47, 3.398], [10.003, 7.602, 4.896], [8.354, 3.775, 0.549], [0.343, 3.786, 8.28]], "Ti": [[10.151, 2.995, 2.579], [10.107, 8.189, 1.564], [4.512, 1.17, 4.049], [3.767, 4.401, 2.752], [3.055, 3.386, 9.944], [7.388, 10.121, 5.347], [3.301, 10.331, 0.668], [8.171, 9.706, 9.47], [5.537, 9.045, 2.931], [4.554, 3.022, 6.73], [5.633, 1.699, 1.228], [6.006, 4.894, 8.919], [8.936, 6.594, 9.138], [2.079, 8.398, 7.147], [1.685, 6.608, 10.152], [1.119, 0.326, 3.364], [7.714, 5.113, 6.231], [7.72, 2.422, 8.067], [0.903, 0.667, 8.849]]}}, "structure_relaxed_by_dft": {"cubic_cell_side_angstrom": 10.492, "positions_angstrom": {"Al": [[1.911, 1.132, 6.153]], "O": [[1.486, 7.574, 1.473], [6.43, 8.628, 9.375], [4.257, 9.529, 9.706], [2.389, 9.977, 2.309], [8.88, 9.133, 5.174], [1.724, 7.76, 8.741], [8.956, 6.308, 5.759], [5.448, 4.975, 3.288], [0.487, 8.157, 6.451], [9.073, 1.901, 1.219], [1.928, 10.342, 7.425], [5.708, 5.821, 10.485], [8.205, 5.521, 0.057], [3.999, 8.546, 1.486], [10.304, 4.079, 1.156], [8.694, 9.289, 0.723], [8.821, 8.31, 8.543], [6.801, 1.588, 2.917], [7.364, 9.588, 3.266], [10.172, 10.002, 2.404], [9.689, 0.283, 9.047], [4.85, 1.11, 7.479], [5.57, 10.378, 4.661], [2.652, 3.764, 4.049], [0.478, 0.787, 5.146], [4.4, 8.194, 3.981], [6.909, 0.504, 0.695], [1.144, 1.862, 2.504], [5.283, 2.59, 5.05], [10.133, 5.592, 8.343], [6.49, 3.512, 7.259], [2.752, 6.948, 5.991], [2.939, 2.478, 6.592], [5.003, 6.381, 8.156], [1.717, 10.383, 10.28], [6.347, 6.228, 5.702], [10.463, 3.513, 4.426], [6.937, 3.2, 9.601], [1.71, 4.78, 9.464], [9.283, 3.048, 9.301], [1.514, 2.398, 9.317], [9.462, 7.409, 2.968], [6.28, 7.913, 1.563], [1.264, 4.446, 6.741], [4.172, 8.669, 7.076], [9.105, 1.468, 3.705], [6.645, 9.263, 6.725], [2.859, 0.68, 4.638], [10.201, 7.108, 0.009], [3.398, 6.793, 10.377], [8.338, 3.964, 2.587], [7.097, 0.601, 8.596], [3.954, 1.641, 0.202], [3.249, 4.212, 1.012], [0.729, 6.096, 4.519], [4.358, 3.788, 8.748], [7.713, 3.774, 4.946], [4.051, 4.914, 6.113], [2.995, 6.119, 3.242], [9.077, 3.552, 6.966], [0.407, 1.996, 7.158], [4.6, 2.643, 2.695], [1.271, 8.645, 4.054], [6.463, 3.429, 1.313], [7.485, 5.668, 8.124], [4.766, 0.23, 2.238], [8.022, 1.224, 6.208]], "Ta": [[2.682, 7.989, 2.981], [5.166, 7.673, 0.056], [9.612, 2.213, 5.479], [5.392, 9.955, 8.045], [8.342, 0.353, 2.121], [4.713, 6.781, 6.413], [2.112, 5.135, 5.254], [6.602, 3.484, 3.421], [10.011, 7.615, 4.892], [8.363, 3.758, 0.567], [0.342, 3.779, 8.29]], "Ti": [[10.169, 3.011, 2.588], [10.119, 8.186, 1.557], [4.506, 1.19, 4.034], [3.757, 4.428, 2.753], [3.045, 3.382, 9.96], [7.387, 10.141, 5.346], [3.308, 10.355, 0.652], [8.187, 9.698, 9.46], [5.558, 9.071, 2.858], [4.575, 3.032, 6.749], [5.654, 1.74, 1.207], [6.016, 4.862, 9.02], [8.932, 6.582, 9.144], [2.088, 8.416, 7.157], [1.658, 6.615, 10.152], [1.116, 0.313, 3.366], [7.743, 5.103, 6.27], [7.745, 2.396, 8.095], [0.902, 0.649, 8.85]]}}, "run_times": ["melt and quench on the learned potential PET-MAD-S 1.6 (with VASP's single points, to correct its pressure), 6 runs (97 to 104 atoms): 6,521 to 12,531 s each on 4 vCPUs (AMD EPYC).", "r²SCAN+rVV10 relaxation in VASP, 6 runs (97 to 104 atoms): 453 to 2,421 s each on 16 vCPUs (AMD EPYC, Intel Xeon).", "r²SCAN response to a field in VASP, 4 runs (97 to 104 atoms): 1,641 to 2,781 s each on 16 vCPUs (AMD EPYC).", "r²SCAN+rVV10 force constants in VASP, 4 runs (97 to 104 atoms): 668 to 816 s each on 16 vCPUs (AMD EPYC, Intel Xeon).", "r²SCAN+rVV10 elastic constants in VASP, 6 runs (97 to 104 atoms): 1,071 to 1,735 s each on 16 vCPUs (AMD EPYC, Intel Xeon).", "HSE06 levels in VASP, 4 runs (97 to 104 atoms): 276 to 391 s each on 16 vCPUs (AMD EPYC).", "r²SCAN optical spectrum in VASP, 4 runs (97 to 104 atoms): 768 to 981 s each on 16 vCPUs (AMD EPYC)."]}